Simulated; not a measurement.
{"title": "The residual resistivity of HfN (rock salt) with vacancies on sites of Hf, 2.9 for each 100 of all its sites, which is 6% of its Hf sites", "composition, at.%": {"Hf": 48.5, "N": 51.5}, "the perfect crystal": "HfN (rock salt), Fm-3m (225)", "series": ["The residual resistivity of HfN (rock salt) with vacancies on sites of Hf", "The residual resistivity of HfN (rock salt) with defects, about 3 for each 100 of all the crystal's sites", "The residual resistivity of nitrides with vacancies on sites of the other element, about 3 for each 100 of all the crystal's sites"], "method": "The Kubo–Greenwood formula, summed by our own script on the levels and velocities of plane-wave PAW DFT in VASP 6.6.1, in r²SCAN, PBEsol and LDA, all on structures that PBEsol relaxed at 520 eV on 2×2×2 k-points. Each method has one self-consistent run on each cell, on 8 other inequivalent k-points, at 400 eV, with a Gaussian smearing of 0.1 eV and the PBE PAW datasets N and Hf_pv. The runs have no spin, and no moments were tried. A periodic cell conducts perfectly by itself, so each one's conductivity, as a mean over directions, was summed with an added scattering rate η of 0.1 to 0.5 eV (a Lorentzian's half width), and fitted to 1/(ρ + aη) + cη. The result is the cells' mean ρ, and the extrapolation is our own. The atoms are at rest, so it leaves out phonons, as well as grain boundaries, surfaces, spin–orbit coupling and localisation beyond the cell.", "structures found by": "Three supercells of different shapes each had 104 Hf and 104 N sites. In each, 6 random Hf atoms were taken out. Each cell was shaken and relaxed on the learned potential PET-MAD, and PBEsol then relaxed its atoms and its cell. The disorder is frozen in, and wasn't annealed. We didn't calculate whether the crystal would hold so much, or would hold it in this form, so a real film may instead have other defects, clusters or a second phase.", "our tests": "We compared about 680 of our results with about 3 defects for each 100 sites, in PBEsol, with the dilute limit by another method and program, which they needn't match exactly. In hosts with ample carriers, about 530 defects with no spin gave a median of 0.99 times that limit, with four fifths between 0.78 and 1.22 times, and all between 0.3 and 2.5. Another 70 weak scatterers, whose limit is under 5 µΩ·cm, gave 0.8 to 2.3 times, and 34 that were run with spin 0.2 to 1.9. In semimetals and other hosts with few carriers, 46 gave 0.1 to 3.3 times. That leaves out the cases that we call unresolved and ten whose guests lay in another place, and no larger amount was compared. The functionals share these errors, so their spread is no bound on them.", "lab check": "This method narrowly passed its lab check on crystals. r²SCAN (or PBEsol, for three with moments) was off by a factor of 1.32 on average, where our limit for passing is 1.35, against the measured residual resistivities of 21 crystals with 2 to 26% of vacancies or solutes. It gave 0.6 to 1.3 times the measured value, but 3.5 times for one nitride whose perfect crystal is unstable. It put in the right order all ten pairs that differ only in amount, and whose measured values differ by over 20%. None had interstitials or exchanged atoms, and none was of NiAl, TiN, Ru, Mo, Rh or Ir.", "results": {"r²SCAN": {"the residual resistivity, in µΩ·cm": 15.5, "the same from each cell alone, µΩ·cm": [17.8, 13.6, 15.1], "the same from η of 0.2 to 0.6 eV, µΩ·cm": 17.6, "the same for the perfect crystal, which should give zero, µΩ·cm": 0.1, "states at the Fermi level, per eV and atom": 0.26, "the perfect crystal's states there": 0.28}, "PBEsol": {"the residual resistivity, in µΩ·cm": 15.2, "the same from each cell alone, µΩ·cm": [16.8, 13.7, 15.1], "the same from η of 0.2 to 0.6 eV, µΩ·cm": 17.1, "the same for the perfect crystal, which should give zero, µΩ·cm": 0.1, "states at the Fermi level, per eV and atom": 0.27, "the perfect crystal's states there": 0.29}, "LDA": {"the residual resistivity, in µΩ·cm": 15.3, "the same from each cell alone, µΩ·cm": [17.0, 13.8, 15.2], "the same from η of 0.2 to 0.6 eV, µΩ·cm": 17.2, "the same for the perfect crystal, which should give zero, µΩ·cm": 0.1, "states at the Fermi level, per eV and atom": 0.28, "the perfect crystal's states there": 0.29}}, "the methods' range, as % of their mean": 2, "the resistivity over the number of defects for each 100 of all the sites, µΩ·cm": {"r²SCAN": 5.4, "PBEsol": 5.3, "LDA": 5.3}, "each element's rough share of the states at the Fermi level within the atoms' spheres, in r²SCAN, %": {"Hf": 82, "N": 18}, "the relaxed cells, in PBEsol": {"density, g/cm³": 13.5, "the perfect crystal's density, g/cm³": 14.1, "swelling over the perfect crystal with as many sites, % by volume (unsure by 0.5 points or more)": -0.7, "the largest principal strain of any cell against the perfect crystal, at equal volumes, % (unsure by up to 2 points)": 0.2, "rms move of the atoms from their sites, Å": 0.06, "shortest and typical distance from an atom of the first element to the nearest of the second, Å": {"Hf–Hf": [3.0, 3.1], "Hf–N": [2.1, 2.2], "N–N": [2.98, 3.1]}}, "the first cell": {"vectors, Å": [[6.72, -8.965, 6.714], [-11.198, -6.721, 0.003], [4.484, -6.725, -11.197]], "atoms, Å": [["N", -2.22, -17.94, -4.42], ["N", -2.26, -8.97, -8.95], ["N", 6.73, -15.68, -2.31], ["N", 8.98, -13.44, -2.27], ["N", 0.0, -18.03, -2.26], ["N", 2.21, -11.18, -6.7], ["N", 4.48, -8.96, -6.72], ["N", -4.45, -13.45, -6.64], ["N", 0.0, -15.7, -4.56], ["N", 2.23, -13.44, -4.47], ["N", 4.48, -11.2, -4.48], ["N", -4.47, -15.69, -4.48], ["N", 2.32, -15.69, -2.25], ["N", 4.47, -13.44, -2.24], ["N", 6.74, -11.21, -2.26], ["N", -2.27, -15.7, -2.25], ["N", -4.48, -8.96, -6.73], ["N", 4.4, -15.69, 0.0], ["N", 6.73, -13.37, -0.01], ["N", -2.24, -17.94, 0.01], ["N", -2.24, -11.17, -6.72], ["N", 0.0, -9.03, -6.71], ["N", 2.33, -6.73, -6.72], ["N", -6.73, -11.21, -6.71], ["N", -2.23, -13.46, -4.49], ["N", 0.0, -11.2, -4.47], ["N", 2.24, -8.96, -4.56], ["N", 4.48, -6.73, -4.5], ["N", -4.48, -11.21, -4.49], ["N", 0.01, -13.36, -2.24], ["N", 2.24, -11.28, -2.25], ["N", 4.52, -8.96, -2.25], ["N", -4.48, -13.45, -2.24], ["N", -0.02, -15.69, 0.07], ["N", 2.25, -13.44, -0.01], ["N", 4.48, -11.21, -0.01], ["N", -4.48, -15.66, 0.0], ["N", -4.47, -6.73, -4.5], ["N", 4.49, -13.46, 2.22], ["N", 6.72, -11.21, 2.23], ["N", -2.24, -15.68, 2.21], ["N", -2.23, -8.96, -4.48], ["N", 0.01, -6.73, -4.42], ["N", 2.24, -4.5, -4.48], ["N", -6.73, -8.96, -4.49], ["N", -2.22, -11.21, -2.24], ["N", -0.07, -8.95, -2.25], ["N", 2.24, -6.66, -2.25], ["N", -6.72, -11.22, -2.26], ["N", -2.24, -13.44, 0.01], ["N", 0.01, -11.21, -0.01], ["N", 2.25, -8.96, 0.07], ["N", 4.48, -6.72, 0.03], ["N", -4.48, -11.21, 0.04], ["N", -0.01, -13.45, 2.23], ["N", 2.25, -11.21, 2.22], ["N", 4.48, -8.95, 2.23], ["N", -4.49, -13.44, 2.19], ["N", -6.74, -6.71, -2.19], ["N", 2.28, -13.46, 4.48], ["N", 4.5, -11.23, 4.47], ["N", -4.47, -15.76, 4.48], ["N", -4.5, -8.97, -2.24], ["N", -2.22, -6.74, -2.25], ["N", 0.01, -4.52, -2.25], ["N", -8.96, -8.92, -2.23], ["N", -2.23, -8.97, 0.0], ["N", 0.02, -6.73, 0.03], ["N", 2.25, -4.49, 0.02], ["N", -6.73, -8.96, 0.03], ["N", -2.26, -11.21, 2.25], ["N", 0.01, -8.97, 2.23], ["N", 2.27, -6.75, 2.24], ["N", -6.72, -11.21, 2.19], ["N", -2.16, -13.45, 4.49], ["N", 0.01, -11.21, 4.48], ["N", 2.25, -8.97, 4.48], ["N", 4.36, -6.85, 4.48], ["N", 0.13, -17.8, -6.71], ["N", -6.74, -4.48, 0.01], ["N", 6.73, -17.93, -4.47], ["N", 8.97, -15.67, -4.48], ["N", 0.0, -20.17, -4.42], ["N", -4.49, -6.73, 0.01], ["N", -2.23, -4.49, 0.0], ["N", 0.01, -2.23, 0.0], ["N", -8.97, -6.71, -0.06], ["N", -4.49, -8.99, 2.23], ["N", -2.22, -6.73, 2.24], ["N", 0.02, -4.47, 2.24], ["N", -4.47, -15.77, -8.95], ["N", 2.24, -15.69, -6.7], ["N", 4.47, -13.44, -6.71], ["N", 6.64, -11.19, -6.72], ["N", -2.24, -15.61, -6.71], ["N", 2.22, -17.94, -4.48], ["N", 4.47, -15.69, -4.46], ["N", 6.75, -13.44, -4.47], ["N", -2.17, -13.45, -8.95], ["N", -0.01, -11.19, -8.96], ["N", 2.26, -8.96, -8.98], ["N", 4.41, -6.74, -8.97], ["N", -4.48, -11.12, -8.97], ["N", -0.01, -13.46, -6.7], ["Hf", 6.71, -13.41, -6.7], ["Hf", 2.2, -20.2, -4.47], ["Hf", 4.49, -17.93, -4.46], ["Hf", 6.73, -15.68, -4.54], ["Hf", 9.02, -13.41, -4.59], ["Hf", 0.04, -13.45, -8.96], ["Hf", 2.24, -11.2, -8.95], ["Hf", 4.53, -8.92, -8.95], ["Hf", -0.06, -15.68, -6.76], ["Hf", 2.24, -13.44, -6.71], ["Hf", 4.43, -11.2, -6.72], ["Hf", -0.03, -17.94, -4.55], ["Hf", 2.18, -15.7, -4.45], ["Hf", 4.47, -13.45, -4.47], ["Hf", 6.77, -11.2, -4.52], ["Hf", 0.05, -20.25, -2.21], ["Hf", 2.17, -17.85, -2.24], ["Hf", 4.57, -15.68, -2.19], ["Hf", 6.73, -13.48, -2.21], ["Hf", -2.29, -11.23, -8.95], ["Hf", 0.0, -8.91, -8.92], ["Hf", 2.17, -6.71, -8.92], ["Hf", -4.42, -15.69, -6.75], ["Hf", -2.28, -13.4, -6.76], ["Hf", 0.0, -11.24, -6.73], ["Hf", 2.19, -8.91, -6.77], ["Hf", 4.57, -6.74, -6.77], ["Hf", -2.19, -15.73, -4.49], ["Hf", 0.0, -13.49, -4.43], ["Hf", 2.23, -11.15, -4.44], ["Hf", 4.43, -8.96, -4.46], ["Hf", -2.18, -17.9, -2.21], ["Hf", 2.2, -13.53, -2.24], ["Hf", 4.45, -11.17, -2.24], ["Hf", 0.0, -17.89, -0.04], ["Hf", 2.15, -15.69, -0.05], ["Hf", 4.52, -13.49, -0.02], ["Hf", 6.72, -11.14, -0.03], ["Hf", -4.48, -11.24, -6.77], ["Hf", -2.2, -8.92, -6.73], ["Hf", 2.21, -4.53, -6.73], ["Hf", -4.46, -13.47, -4.42], ["Hf", -2.23, -11.2, -4.48], ["Hf", 0.04, -8.92, -4.49], ["Hf", 2.21, -6.76, -4.49], ["Hf", -4.47, -15.69, -2.25], ["Hf", -2.18, -13.49, -2.24], ["Hf", 0.06, -11.11, -2.24], ["Hf", 4.43, -6.77, -2.25], ["Hf", -2.2, -15.68, -0.03], ["Hf", 0.0, -13.48, -0.05], ["Hf", 2.24, -11.17, -0.05], ["Hf", 4.44, -8.96, -0.04], ["Hf", -2.25, -17.92, 2.22], ["Hf", -0.01, -15.68, 2.29], ["Hf", 2.24, -13.46, 2.22], ["Hf", 4.49, -11.22, 2.22], ["Hf", -6.72, -11.22, -4.48], ["Hf", -4.49, -8.95, -4.49], ["Hf", -2.19, -6.73, -4.52], ["Hf", 0.01, -4.54, -4.53], ["Hf", -4.49, -11.2, -2.24], ["Hf", -2.29, -8.96, -2.25], ["Hf", 0.06, -6.77, -2.19], ["Hf", 2.24, -4.44, -2.25], ["Hf", -4.48, -13.45, -0.06], ["Hf", -2.24, -11.21, -0.01], ["Hf", 0.05, -8.97, -0.04], ["Hf", 2.26, -6.77, -0.04], ["Hf", -4.49, -15.63, 2.29], ["Hf", -2.28, -13.44, 2.28], ["Hf", 0.01, -11.21, 2.24], ["Hf", 2.25, -8.96, 2.3], ["Hf", 4.52, -6.69, 2.37], ["Hf", -2.29, -15.63, 4.44], ["Hf", 0.05, -13.45, 4.49], ["Hf", 2.24, -11.23, 4.47], ["Hf", 4.53, -8.98, 4.48], ["Hf", -6.73, -8.96, -2.23], ["Hf", -4.48, -6.73, -2.23], ["Hf", -2.23, -4.49, -2.25], ["Hf", 0.02, -2.29, -2.24], ["Hf", -6.72, -11.21, -0.04], ["Hf", -4.49, -8.97, 0.02], ["Hf", -2.23, -6.73, 0.0], ["Hf", 0.03, -4.48, 0.01], ["Hf", -4.53, -11.25, 2.37], ["Hf", -2.24, -8.98, 2.26], ["Hf", 0.0, -6.73, 2.24], ["Hf", 2.29, -4.53, 2.3], ["Hf", -2.24, -11.25, 4.49], ["Hf", 0.0, -8.96, 4.48], ["Hf", -8.96, -8.92, 0.06], ["Hf", -6.78, -6.71, 0.05], ["Hf", -4.48, -4.49, 0.01], ["Hf", -2.23, -2.24, 0.01], ["Hf", -4.45, -15.66, 6.71], ["Hf", -6.76, -8.96, 2.28]]}, "run_times": ["relaxations with the learned potential PET-MAD, and not DFT, 4 runs (202 to 208 atoms): 17 to 44 s each on 4 vCPUs (AMD EPYC, Intel Xeon).", "PBEsol relaxation, in VASP, 4 runs (202 to 208 atoms): 1,002 to 2,154 s each on 32 vCPUs (AMD EPYC, Intel Xeon).", "r²SCAN single point with optical matrix elements, in VASP, 6 runs (202 to 208 atoms): 1,180 to 2,294 s each on 32 vCPUs (AMD EPYC, Intel Xeon).", "PBEsol single point with optical matrix elements, in VASP, 6 runs (202 to 208 atoms): 1,221 to 2,310 s each on 32 vCPUs (AMD EPYC, Intel Xeon).", "LDA single point with optical matrix elements, in VASP, 6 runs (202 to 208 atoms): 925 to 2,125 s each on 32 vCPUs (AMD EPYC, Intel Xeon)."]}